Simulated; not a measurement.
{"formula": "WMo2Te2Se4", "space_group": "P3m1", "property": "relaxed structure and formation energy", "method": {"name": "r²SCAN+rVV10", "program": "our DFT code", "known_error": "On layered crystals in our tests, it missed measured formation enthalpies by 0.08 eV per atom and volumes by 1.9% on average. Its competing phases and elements may have used any of our builds. Put on one zero, their energies agreed within 0.13 meV per atom in nine of ten, but about one magnetic run in fifty ended in another state."}, "notes": ["A learned potential took the relaxation's first steps, and DFT finished it. No distortion of lower symmetry was looked for, except any that an order of spins or orbitals brings, so the crystal may be unstable against one.", "The values with spin–orbit coupling rest on a further run, with no atom moved. All the others leave it out. In our tests on six compounds, our DFT code and VASP differed by 0.01 eV per atom on average in the coupling's effect on the formation energy.", "The hull is built from a list of measured and predicted phases of these elements, in the same method. Most of those were relaxed by a learned potential and then loosely by DFT, which in a few left the potential's cell as it was.", "In our tests the cohesive energies of 22 transition metals missed by 0.4 eV per atom on average, and a compound carries its elements' errors in proportion.", "A label such as Mo1 counts that element's sites, in the structure's order.", "The formation energy is relative to bcc W, bcc Mo, trigonal Te and trigonal Se.", "Its two gaps alone don't show whether spin–orbit coupling has inverted the bands.", "Without spin–orbit coupling, a narrow gap in r²SCAN+rVV10 of a compound of Sb, Te, Hg or Tl can be too wide as well as too narrow.", "With spin–orbit coupling a gap in r²SCAN+rVV10 is usually too narrow, unless the bands are inverted, so it needn't be nearer the real one than the gap without."], "caution": "Some of these results are doubtful; see the notes after them.", "values": {"formation_energy_eV_per_atom": -0.494, "energy_above_hull_meV_per_atom": 65, "cohesive_energy_eV_per_atom": 4.52, "band_gap_eV": 0.52, "gap_is_direct": true, "least_direct_gap_eV": 0.52, "density_g_per_cm3": 7.63, "volume_Å3_per_atom": 22.91, "magnetic_order": "none", "formation_energy_with_spin_orbit_eV_per_atom": -0.482, "band_gap_with_spin_orbit_eV": 0.29, "least_direct_gap_with_spin_orbit_eV": 0.29, "dimensions_of_bonding": 2, "is_polar": true, "nearest_neighbours_Å": {"Mo–Se": 2.54, "W–Te": 2.7}, "neighbours": {"W": "6 Te at 2.70 Å and 6 W at 3.38 Å [WTe₆ trigonal prism]", "Mo1 and Mo2": "6 Se at 2.54 Å and 6 Mo at 3.38 Å [MoSe₆ trigonal prism]", "Te1 and Te2": "3 W at 2.70 Å", "Se1, Se2, Se3 and Se4": "3 Mo at 2.54 Å"}, "lowest_mixture_of_other_formulas": [{"formula": "WMoSe4", "space_group": "P-6m2", "share_of_atoms": 0.667, "formation_energy_eV_per_atom": -0.685, "structure_is_from": "the Materials Project"}, {"formula": "MoTe2", "space_group": "P6_3/mmc", "share_of_atoms": 0.333, "formation_energy_eV_per_atom": -0.306, "structure_is_from": "the Materials Project"}], "energy_above_that_mixture_meV_per_atom": 65}, "structure": {"cell": {"a": 3.379, "c": 20.844}, "sites": [["W", "1a", 0, 0, 0], ["Mo", "1a", 0, 0, 0.3601], ["Mo", "1b", "1/3", "2/3", 0.671], ["Te", "1b", "1/3", "2/3", 0.0894], ["Te", "1b", "1/3", "2/3", 0.9105], ["Se", "1a", 0, 0, 0.5926], ["Se", "1a", 0, 0, 0.7494], ["Se", "1b", "1/3", "2/3", 0.2818], ["Se", "1b", "1/3", "2/3", 0.4385]], "relaxed_in": "r²SCAN+rVV10", "before_relaxation": {"source": "a calculated one from the Alexandria database", "space_group": "P3m1", "cell": {"a": 3.399, "c": 22.269}, "sites": [["W", "1a", 0, 0, 0], ["Mo", "1a", 0, 0, 0.3574], ["Mo", "1b", "1/3", "2/3", 0.6725], ["Te", "1b", "1/3", "2/3", 0.0845], ["Te", "1b", "1/3", "2/3", 0.9155], ["Se", "1a", 0, 0, 0.5986], ["Se", "1a", 0, 0, 0.7465], ["Se", "1b", "1/3", "2/3", 0.2835], ["Se", "1b", "1/3", "2/3", 0.4314]]}}, "notes_on_the_results": {"notes": ["With a gap as narrow as this crystal's, r²SCAN+rVV10 can put the wrong valley lowest, as it does in Ge.", "Through its 6 Te, W shares edges with 6 W. Through its 6 Se, each Mo shares edges with 6 Mo.", "The strongest bonds, judged by their lengths, form layers, and the shortest contact between those is Se–Se at 3.76 Å.", "Another structure of this formula, one from the Materials Project in space group P3m1 too but with its atoms arranged differently, lies 9 meV per atom below the crystal. That structure has a formation energy of −0.503 eV per atom and 22.0 Å³ per atom, and is listed with 9 atoms in its primitive cell. On its own mesh of k-points, that structure's gap is 0.6 eV in r²SCAN+rVV10 (a full calculation, which looks between those k-points, may find it up to 1 eV narrower, or closed).", "No moments survive from a start with parallel spins.", "The band gap is direct, at H. The conduction bands are as low at K, to within 0.01 eV."]}, "run_times": {"relaxation_and_ground_state": ["The learned potential PET-MAD, first guess at the structure, which DFT may not use (9 atoms): 11 s on 4 vCPUs (AMD EPYC).", "Our DFT code, r²SCAN+rVV10 single point, 3 runs (9 atoms): from 14 s (144 k-points) to 22 s (288 k-points) on 4 vCPUs (AMD EPYC), summing to 52 s.", "Our DFT code, r²SCAN+rVV10 relaxation, 3 runs (9 atoms): from 8 s (144 k-points, 2 steps) to 14 s (144 k-points, 7 steps) on 16 vCPUs (AMD EPYC), summing to 30 s.", "Our DFT code, r²SCAN+rVV10 single point with band energies (9 atoms, 144 k-points, bands at 102 k-points): 13 s on 16 vCPUs (AMD EPYC).", "Our DFT code, r²SCAN+rVV10 single point with band energies (9 atoms, 144 k-points, bands at 20 k-points): 19 s on 4 vCPUs (AMD EPYC).", "Our DFT code, r²SCAN+rVV10+SOC single point with band energies, 2 runs (9 atoms, 144 k-points): 13 s (bands at 12 k-points) and 23 s (with a search for the band edges over many further k-points) on 16 vCPUs (AMD EPYC).", "Together these used 27 vCPU-minutes."]}}